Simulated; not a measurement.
{"formula": "ScRh3Sn2", "space_group": "P-3m1", "property": "Bader charges", "method": {"name": "r²SCAN, with Bader's analysis of the density", "program": "our DFT code", "known_error": "In our tests on over 100 crystals, our DFT code's and VASP's mean charges of an element differed by 0.01 e in the median, and by about 0.3 e at most, in perchlorates, where our DFT code's match a calculation with all the electrons."}, "notes": ["Sites are numbered by element in the order of the structure's list, and are given only where an element's atoms differ by 0.05 e or more.", "A Bader charge is not an oxidation state: in a salt it's usually smaller, and in an alloy it also counts how the atoms share the space.", "Our own script averages the atoms' charges, and gives any maximum of the density on a bond between two like atoms of a non-metal or metalloid to those atoms.", "Electrons between the atoms, as in an electride, count as an atom's unless the density has a maximum there.", "The values leave out spin–orbit coupling."], "structure": {"cell": {"a": 4.563, "c": 5.559}, "sites": [["Sc", "1a", 0, 0, 0], ["Rh", "1b", 0, 0, 0.5], ["Rh", "2d", "1/3", "2/3", 0.2143], ["Sn", "2d", "1/3", "2/3", 0.6976]], "relaxed_in": "r²SCAN", "starting_structure": "a calculated one from the Alexandria database"}, "values": {"mean_charges_e": {"Sc": 1.61, "Rh": -0.86, "Sn": 0.48}, "charges_of_unlike_sites_e": {"Rh1": -0.69, "Rh2": -0.94}, "mean_basin_volumes_Å3": {"Sc": 10.2, "Rh": 18.8, "Sn": 16.9}}, "ground_state": {"method": "r²SCAN", "program": "our DFT code", "energy_above_hull_meV_per_atom": 60, "magnetic_order": "none"}, "run_times": {"this_property": ["Our DFT code, r²SCAN single point with Bader charges (6 atoms, 972 k-points): 19 s on 4 vCPUs (AMD EPYC)."]}}